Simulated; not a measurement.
{"formula": "Cu2ZnIn2S5", "space_group": "Cm", "property": "point defect", "of": {"defect": "interstitial H"}, "method": {"name": "r²SCAN supercell at one k-point, searched from several starting structures in PBEsol, corrected for its size, and set against HSE06's band edges", "program": "VASP 6.6.1, with our DFT code for the band edges and the permittivity, and pydefect 0.10.1 for the correction", "known_error": "Hydrogen's levels were 0.07 eV from measured ones on average in eight semiconductors; formation energies were 0.5 eV off for Schottky and Frenkel pairs, nearly all in halides, and a like calculation of neutral oxygen vacancies was 0.8 eV off."}, "notes": ["H₂ is taken as no richer than at 1000 K and 1 bar, and all else is at 0 K. Steam and hydrogen's other gaseous compounds are counted only as solids at 0 K, so in a crystal that hydrogen reduces easily the true formation energy is higher.", "Only its likeliest places were calculated, so a lower one may have been missed. Only the nearest neighbours are listed, so longer bonds may be left out.", "The remaining notes are on the crystal's structure and ground state.", "r²SCAN puts Cu's and Ag's filled d levels too high, so such a compound's gap is typically 0.6 to 1.1 eV too narrow, and can close."], "caution": "Some of these results are doubtful; see the notes after them.", "structure": {"cell": {"a": 20.263, "b": 3.91, "c": 5.477, "beta": 105.68}, "sites": [["Cu", "2a", 0, 0, 0], ["Cu", "2a", 0.1998, 0, 0.2017], ["Zn", "2a", 0.4062, 0, 0.4154], ["In", "2a", 0.5965, 0, 0.6031], ["In", "2a", 0.8025, 0, 0.8183], ["S", "2a", 0.1005, 0, 0.3269], ["S", "2a", 0.3004, 0, 0.5311], ["S", "2a", 0.4963, 0, 0.7749], ["S", "2a", 0.7001, 0, 0.98], ["S", "2a", 0.9073, 0, 0.1755]], "relaxed_in": "r²SCAN", "starting_structure": "a calculated one from the Materials Project"}, "values": {"host_band_gap_eV": 1.16, "stable_charges": [1, -1], "transition_levels": [{"charges": "+1/-1", "above_valence_band_eV": 0.94, "below_conduction_band_eV": 0.22}], "formation_energy_with_fermi_level_at_valence_band_top_eV": {"+1": 0.77, "-1": 2.65}, "formation_energy_with_fermi_level_in_mid_gap_eV": 1.35, "growth_for_these_energies": {"favours_the_defect": "most", "chemical_potentials_from_elements_at_0_K_eV": {"H": -0.71}, "in_equilibrium_with": ["H₂ gas at 1000 K and 1 bar"]}}, "ground_state": {"method": "r²SCAN", "program": "our DFT code", "energy_above_hull_meV_per_atom": 12, "magnetic_order": "none"}, "notes_on_the_results": {"notes": ["Charges from +1 to −1 were calculated, in a supercell of 50 atoms whose images lie 9.5 Å apart. There, at one mean-value k-point, away from Γ, VASP relaxed twelve defect structures with PBEsol, and then, with r²SCAN, the best at each charge that the defect held. A relaxation stops, often at its first step in the second functional, once it is predicted to gain under 4 meV more in the first or 8 meV in the second, and that gain is counted. One that runs out of steps may have up to 50 meV left. The size correction (after Kumagai and Oba) uses a static permittivity of 10.5 to 10.9 by axis, from our DFT code's perturbation theory with r²SCAN. That functional gives this crystal a direct gap of only 0.32 eV, so the permittivity is a rough one, from a coarse k-mesh that avoids the points of high symmetry.", "Aligned by the mean electrostatic potential, HSE06's valence-band top lies 0.69 eV below r²SCAN's, and its conduction-band bottom 0.13 eV above r²SCAN's, whose gap is 0.33 eV with the supercell's settings. Unless it is said below, a deep level stays put while those edges move, so its depth changes by that edge's shift.", "The level (+1/−1) takes more than one electron at once (negative U), and there the charge 0 lies 0.20 eV higher by a hydrogen-like estimate.", "At a charge of +1, it has 1 S at 1.39 Å. At a charge of −1, it has 2 In at 1.90 Å."]}, "run_times": {"this_property": ["Our DFT code, r²SCAN single point (10 atoms, 48 k-points): 11 s on 4 vCPUs (Intel Xeon 6975P-C).", "Our DFT code, HSE06 single point (10 atoms, 100 k-points): 2.9 min on 16 vCPUs (AMD EPYC).", "Our DFT code, r²SCAN single point with band energies (10 atoms, 100 k-points, bands at 4 k-points): 15 s on 4 vCPUs (AMD EPYC).", "Our DFT code, r²SCAN DFPT permittivity and Born charges with their ground state (10 atoms, 48 k-points): 2.2 min on 16 vCPUs (AMD EPYC).", "Our DFT code, r²SCAN DFPT Γ-point phonons with their ground state (10 atoms, 48 k-points): 14 min on 16 vCPUs (AMD EPYC).", "pydefect, finite-size charge corrections, 13 runs: 2 s each on 4 vCPUs, summing to 26 s.", "Its runs, timed or not, include those on the perfect crystal, and any on an element, but not those behind its hull of competing phases."]}}